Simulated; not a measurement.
{"formula": "NbPtGa", "space_group": "F-43m", "property": "refractive index and optical absorption", "method": {"name": "r²SCAN by independent particles, moved to HSE06's gap, without excitons, local fields, phonons or spin–orbit coupling", "program": "dft", "known_error": "In our tests on 54 crystals with direct gaps over 1.2 eV, it missed the refractive index measured below the gap by 3% on average, while Abbe numbers were about a quarter too high, and absorption near the edge was often only half the measured."}, "notes": ["The onsets share the error of HSE06's gap. In our tests on nine compounds of Pd, Pt or Ir without moments, none an oxide, fluoride or chloride, HSE06 missed the measured gap by 0.3 eV on average, either way.", "The remaining notes are on the crystal's structure and ground state.", "In an intermetallic compound, boride, carbide or silicide of a transition metal, the gap in r²SCAN can be too wide as well as too narrow.", "With spin–orbit coupling a gap in r²SCAN is usually too narrow, so it needn't be nearer the real one than the gap without."], "caution": "Some of these results are doubtful; see the notes after them.", "structure": {"cell": {"a": 6.027}, "sites": [["Nb", "4a", 0, 0, 0], ["Pt", "4c", 0.25, 0.25, 0.25], ["Ga", "4b", 0.5, 0.5, 0.5]], "relaxed_in": "r²SCAN", "starting_structure": "a calculated one from the Alexandria database"}, "values": {"refractive_index_at_long_wavelengths": 4.55, "electronic_permittivity": 20.7, "refractive_index_at_589_nm": 5.65, "abbe_number": null, "onset_of_direct_absorption_at_1_per_μm_eV": 1.07, "onset_above_band_gap_eV": 0.0, "onset_of_direct_absorption_at_10_per_μm_eV": 1.55, "direct_absorption_at_589_nm_per_μm": 28, "efficiency_of_an_ideal_solar_cell_0.5_μm_thick_by_direct_absorption_percent": 31.9}, "ground_state": {"method": "r²SCAN", "program": "dft", "energy_above_hull_meV_per_atom": 0, "magnetic_order": "none"}, "notes_on_the_results": {"notes": ["Every transition is moved up by 0.33 eV, which makes the least direct gap 1.07 eV, as in HSE06. That is also its band gap.", "The transition across r²SCAN's least direct gap, at X, is allowed: its Kane energy 2|p|²/m is 4.10 eV, as a mean over polarisations. That is summed over the 2 transitions within about 0.03 eV of the lowest.", "Up to 8 eV, the mean ε₂, smoothed, has peaks of 49 at 2.9 eV, 14 at 5.0 eV and 17 at 5.9 eV.", "Light of 589 nm lies above the direct gap, so the index there is the real part of a complex one, which we haven't tested and which can change fast with the wavelength. The index rises by 1.0353 from 656 to 486 nm, for an Abbe number of 4.5, which doesn't count, since the crystal absorbs at or near those wavelengths.", "Sunlight (AM1.5G) offers 44.9 mA/cm² above the band gap of 1.07 eV, of which a film 500 nm thick on a mirror, with no reflection at its front, absorbs 44.6. With only the radiative loss of a perfect absorber with that gap, a film's efficiency would be 31.9%.", "Spin–orbit coupling, which is left out, narrows the least direct gap by 0.15 eV, and may move the onsets by as much."]}, "run_times": {"this_property": ["HSE06 single point with band energies (3 atoms, 7×7×7 k-mesh, bands at 3 k-points): 10 s on 16 vCPUs (AMD EPYC).", "r²SCAN single point with independent-particle optics, 2 runs (3 atoms, 8×8×8 k-mesh): 6 s (1 k-point for the optics, 15 empty bands) and 11 s (22 empty bands) on 4 vCPUs (AMD EPYC).", "Together these used 3.8 vCPU-minutes."]}}